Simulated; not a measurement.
{"formula": "Ca2InRuO6", "space_group": "P2_1/c", "property": "orbital make-up of the electronic states", "method": {"name": "r²SCAN, with Löwdin's projections of the states", "program": "our DFT code", "known_error": "In our tests on 61 crystals, our DFT code and VASP agreed within 0.05 eV on a centre and 1 point on a share nine times in ten, but another choice of orbitals often changes a share by 10 to 60% of itself, and typically moves a centre by 0.1 eV, or by 0.3 for an early metal's d and 0.7 for a metal's p."}, "notes": ["Our DFT code projects the states on free atoms' orbitals, made orthogonal by Löwdin's method, and our own script averages over energy, so counts and shares are approximate.", "A shell's centre is the mean energy of the middle 80% of its filled states, over all its element's atoms, and its marks are the means around their 10% and 90% points. Its count includes its share of the bonds, so a formally empty shell has one too.", "What a shell has below the lowest energy that is counted, as in the 2s bands of N, O and F, is left out, so its count can be short.", "Energies are from the valence-band top, and states are counted down to −12 eV, or −17 for In 5s. A shell may have gaps between its marks, so its centre is a mean and needn't be a level. Weight in a distant band can pull a mark far out, and the centre too.", "The shares of the highest filled and the lowest empty state are means over any states that are degenerate with them. Those within 0.3 eV can differ, since a flatter band nearby can outweigh that state.", "The rest of the states lies in shells that aren't named, such as most elements' outer s, or in no orbital, as between the atoms. Most metals' empty p shells aren't projected on, so their neighbours' counts and shares take in part of that weight.", "The empty d shell of Ca is projected on for the shares, and not for the counts.", "The d shell of Ca is wide enough to take in part of the neighbours' states, so its weight in the filled states can be too high.", "These states are calculated without spin–orbit coupling, which would split In 5p.", "The remaining notes are on the crystal's structure and ground state.", "r²SCAN can choose the wrong magnetic order, or give one to a crystal that really has none."], "caution": "The crystal's structure or ground state is in some doubt; see the notes after the results.", "structure": {"cell": {"a": 5.462, "b": 5.677, "c": 9.534, "beta": 124.8}, "sites": [["Ca", "4e", 0.2644, 0.0587, 0.7486], ["In", "2a", 0, 0, 0], ["Ru", "2d", 0.5, 0, 0.5], ["O", "4e", 0.1575, 0.039, 0.2628], ["O", "4e", 0.2611, 0.6884, 0.0516], ["O", "4e", 0.3756, 0.2138, 0.0585]], "relaxed_in": "r²SCAN", "starting_structure": "a calculated one from the Alexandria database"}, "values": {"filled_shells": {"In 5s": {"electrons_per_atom": 0.5, "centre_eV": -5.98, "lower_mark_eV": -6.9, "upper_mark_eV": -2.8}, "In 5p": {"electrons_per_atom": 0.7, "centre_eV": -4.07, "lower_mark_eV": -5.8, "upper_mark_eV": -1.8}, "Ru 4d": {"electrons_per_atom": 5.5, "centre_eV": -4.18, "lower_mark_eV": -6.0, "upper_mark_eV": -0.4}, "O 2p": {"electrons_per_atom": 5.0, "centre_eV": -2.67, "lower_mark_eV": -5.4, "upper_mark_eV": -1.0}}, "shares_within_0.3_eV_of_the_valence_band_top_percent": {"O 2p": 58, "Ru 4d": 37, "Ca 3d": 2, "In 5p": 1, "the rest": 3}, "shares_within_0.3_eV_of_the_conduction_band_bottom_percent": {"Ru 4d": 64, "O 2p": 28, "Ca 3d": 2, "In 5s": 2, "In 5p": 1, "the rest": 3}, "shares_of_the_highest_filled_state_percent": {"O 2p": 60, "Ru 4d": 35, "Ca 3d": 2, "the rest": 2}, "shares_of_the_lowest_empty_state_percent": {"Ru 4d": 62, "O 2p": 23, "In 5s": 8, "Ca 3d": 2, "the rest": 6}}, "ground_state": {"method": "r²SCAN", "program": "our DFT code", "energy_above_hull_meV_per_atom": 0, "magnetic_order": "antiferromagnetic"}, "notes_on_the_results": {"notes": ["The remaining notes are on the crystal's structure and ground state.", "Without a U, the gap in r²SCAN of a compound with moments on an open d shell can be several times too narrow.", "The ground state leaves out spin–orbit coupling, which is strong on Ru, and can change or remove the moments, and with them the order and any gap."]}, "run_times": {"this_property": ["Our DFT code, r²SCAN single point with density of states, 2 runs (40 atoms, 4×4×4 k-mesh, 7×7×7 k-mesh for the density of states, spin-polarised): 4.2 to 4.6 min each on 16 vCPUs (AMD EPYC).", "Of these, the runs added for the analysis of the shells (methods run: r²SCAN) used 67 vCPU-minutes.", "Of these, the runs added for the analysis of the band edges (methods run: r²SCAN) used 74 vCPU-minutes.", "A calculation may also rest on runs that weren't added for it."]}}